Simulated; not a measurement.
{"material": "amorphous Mg₀.₅Si₀.₅O₀.₉₁N₀.₃₉ on 4H-SiC", "family": "amorphous insulators on GaN and silicon carbide", "design": {"channel": "4H-SiC", "host": "Si", "guest": "Mg", "share": 0.5, "nitrogen": 0.3}, "what": "one periodic stack of amorphous Mg₀.₅Si₀.₅O₀.₉₁N₀.₃₉ and 4H-SiC(0001), with two interfaces", "formula": "Mg26C120H24N24O54Si146", "method": "Quenched from the melt with the learned potential PET-MAD, and partly relaxed in r²SCAN with the channel's inner planes held. The barriers use this stack's line-up, HSE06 edges for the channel, and dielectric-dependent PBE0 edges for the vibrating glass. The channel is two mirrored halves, whose backs are capped with hydrogen and face each other across a gap.", "check_against_measurements": {"summary": "Barriers for holes were compared with 18 photoemission values from three groups, mostly of simple oxides on GaN. A change of insulator within one group's values was 0.63 eV off, against 1.03 eV for predicting no change, but among the metal oxides alone it was hardly better than predicting no change. Barriers for electrons failed the same check (1.6 eV off, no better than no change), and oxynitrides, the interface's own dipole and the other properties are unchecked.", "properties": {"barrier for holes": {"bar": "missed, with an error in a change of 0.63 eV, where 0.5 was allowed and predicting no change gives 1.03", "least_change_taken_as_resolved": "0.65 eV"}}, "failed": {"barrier for electrons": "an error in a change of 1.63 eV, against a bar of 0.50 and 1.60 for predicting no change"}}, "known_limit": "Against 12 measured cases on GaN and SiC, ten of this method's conduction edges were within about 0.8 eV, as often high as low. MgO's was about 3 eV too low, and that of an oxide of Al and Ti 1.5 eV too high. So a change in the barrier for electrons between insulators was no better than predicting none.", "caveats": ["By our own rule, a cell is partly crystallised if its cations' strongest Bragg peak is over half a perfect crystal's. Glassy ones have 0.15 to 0.4 of it, and some lie between.", "The hybrid's gaps of these glasses can miss those of real films by about 2 eV either way. Silica's is 9.9 eV against a measured 8.9 (Afanas'ev and Stesmans, 2000), and MgO's barriers on GaN are 2.3 eV for holes and 0.1 for electrons, against a measured 1.2 and 2.8 (Supardan and colleagues, 2019)."], "why_null": "On GaN, this method put the conduction edge about 3 eV too low for MgO, and 1.5 eV too high for an oxide of Al and Ti, so it gives no barrier for electrons for insulators like those.", "against_photoemission": "This very pair wasn't compared. In the check's SiO₂ on 4H-SiC, the insulator's conduction edge over the channel's valence edge is 0.13 eV above one group's measured value, and the barrier for holes is 0.88 eV above one group's measured value. Nitrogen moves the valence edge, and this design may miss by another amount.", "quench_ps": 13.8, "partly_crystallised": false, "strongest_bragg_peak_of_the_cations": 0.257, "barriers_ev": {"electrons": null, "holes": 0.5}, "r2scan_gap_at_one_k_point_ev": 1.321, "largest_force_left_ev_angstrom": 0.099, "structure_from_learned_potential": {"lattice_angstrom": [[9.228, 5.328, 0.0], [-9.228, 5.328, 0.0], [0.0, 0.0, 45.435]], "sites_fractional": [["Si", 0.0059, 0.5086, 0.6034], ["Si", 0.1671, 0.8358, 0.6016], ["Si", 0.0027, 0.0021, 0.6028], ["Si", 0.164, 0.3353, 0.6037], ["Si", 0.3339, 0.6745, 0.602], ["Si", 0.3356, 0.1747, 0.6035], ["Si", 0.4974, 0.5057, 0.5994], ["Si", 0.6675, 0.8389, 0.6051], ["Si", 0.5048, 0.0073, 0.6032], ["Si", 0.6653, 0.3394, 0.6017], ["Si", 0.8339, 0.6722, 0.6025], ["Si", 0.8315, 0.1763, 0.604], ["C", 0.1675, 0.6718, 0.5875], ["C", 0.3358, 0.0064, 0.5908], ["C", 0.1676, 0.1697, 0.59], ["C", 0.3295, 0.5035, 0.5888], ["C", 0.5029, 0.8404, 0.5894], ["C", 0.4994, 0.3378, 0.5879], ["C", 0.6679, 0.6724, 0.5894], ["C", 0.8363, 0.0076, 0.5914], ["C", 0.6668, 0.1729, 0.5886], ["C", 0.8352, 0.5049, 0.5903], ["C", 0.0001, 0.8369, 0.5884], ["C", 0.9996, 0.3381, 0.5901], ["Si", 0.1667, 0.6673, 0.547], ["Si", 0.3341, 0.0012, 0.548], ["Si", 0.1668, 0.167, 0.5478], ["Si", 0.332, 0.5004, 0.5473], ["Si", 0.5006, 0.8348, 0.5479], ["Si", 0.4997, 0.3333, 0.5469], ["Si", 0.6672, 0.6682, 0.5475], ["Si", 0.8337, 0.0015, 0.5485], ["Si", 0.6667, 0.1674, 0.5473], ["Si", 0.834, 0.5009, 0.5478], ["Si", 0.9998, 0.8337, 0.5472], ["Si", 0.9999, 0.3341, 0.548], ["C", 0.1667, 0.5, 0.534], ["C", 0.3333, 0.8333, 0.534], ["C", 0.1667, 1.0, 0.534], ["C", 0.3333, 0.3333, 0.534], ["C", 0.5, 0.6667, 0.534], ["C", 0.5, 0.1667, 0.534], ["C", 0.6667, 0.5, 0.534], ["C", 0.8333, 0.8333, 0.534], ["C", 0.6667, 1.0, 0.534], ["C", 0.8333, 0.3333, 0.534], ["C", 0.0, 0.6667, 0.534], ["C", 0.0, 0.1667, 0.534], ["Si", 0.1667, 0.5, 0.4923], ["Si", 0.3333, 0.8333, 0.4923], ["Si", 0.1667, 1.0, 0.4923], ["Si", 0.3333, 0.3333, 0.4923], ["Si", 0.5, 0.6667, 0.4923], ["Si", 0.5, 0.1667, 0.4923], ["Si", 0.6667, 0.5, 0.4923], ["Si", 0.8333, 0.8333, 0.4923], ["Si", 0.6667, 1.0, 0.4923], ["Si", 0.8333, 0.3333, 0.4923], ["Si", 0.0, 0.6667, 0.4923], ["Si", 0.0, 0.1667, 0.4923], ["C", 0.1667, 0.6667, 0.4784], ["C", 0.3333, 0.0, 0.4784], ["C", 0.1667, 0.1667, 0.4784], ["C", 0.3333, 0.5, 0.4784], ["C", 0.5, 0.8333, 0.4784], ["C", 0.5, 0.3333, 0.4784], ["C", 0.6667, 0.6667, 0.4784], ["C", 0.8333, 0.0, 0.4784], ["C", 0.6667, 0.1667, 0.4784], ["C", 0.8333, 0.5, 0.4784], ["C", 0.0, 0.8333, 0.4784], ["C", 0.0, 0.3333, 0.4784], ["Si", 0.1667, 0.6667, 0.4369], ["Si", 0.3333, 0.0, 0.4369], ["Si", 0.1667, 0.1667, 0.4369], ["Si", 0.3333, 0.5, 0.4369], ["Si", 0.5, 0.8333, 0.4369], ["Si", 0.5, 0.3333, 0.4369], ["Si", 0.6667, 0.6667, 0.4369], ["Si", 0.8333, 0.0, 0.4369], ["Si", 0.6667, 0.1667, 0.4369], ["Si", 0.8333, 0.5, 0.4369], ["Si", 0.0, 0.8333, 0.4369], ["Si", 0.0, 0.3333, 0.4369], ["C", 1.0, 0.5, 0.4232], ["C", 0.1667, 0.8333, 0.4232], ["C", 0.0, 0.0, 0.4232], ["C", 0.1667, 0.3333, 0.4232], ["C", 0.3333, 0.6667, 0.4232], ["C", 0.3333, 0.1667, 0.4232], ["C", 0.5, 0.5, 0.4232], ["C", 0.6667, 0.8333, 0.4232], ["C", 0.5, 1.0, 0.4232], ["C", 0.6667, 0.3333, 0.4232], ["C", 0.8333, 0.6667, 0.4232], ["C", 0.8333, 0.1667, 0.4232], ["Si", 1.0, 0.5, 0.3815], ["Si", 0.1667, 0.8333, 0.3815], ["Si", 0.0, 0.0, 0.3815], ["Si", 0.1667, 0.3333, 0.3815], ["Si", 0.3333, 0.6667, 0.3815], ["Si", 0.3333, 0.1667, 0.3815], ["Si", 0.5, 0.5, 0.3815], ["Si", 0.6667, 0.8333, 0.3815], ["Si", 0.5, 1.0, 0.3815], ["Si", 0.6667, 0.3333, 0.3815], ["Si", 0.8333, 0.6667, 0.3815], ["Si", 0.8333, 0.1667, 0.3815], ["C", 0.1667, 0.6667, 0.3676], ["C", 0.3333, 0.0, 0.3676], ["C", 0.1667, 0.1667, 0.3676], ["C", 0.3333, 0.5, 0.3676], ["C", 0.5, 0.8333, 0.3676], ["C", 0.5, 0.3333, 0.3676], ["C", 0.6667, 0.6667, 0.3676], ["C", 0.8333, 0.0, 0.3676], ["C", 0.6667, 0.1667, 0.3676], ["C", 0.8333, 0.5, 0.3676], ["C", 0.0, 0.8333, 0.3676], ["C", 0.0, 0.3333, 0.3676], ["H", 0.1667, 0.6667, 0.3441], ["H", 0.3333, 0.0, 0.3441], ["H", 0.1667, 0.1667, 0.3441], ["H", 0.3333, 0.5, 0.3441], ["H", 0.5, 0.8333, 0.3441], ["H", 0.5, 0.3333, 0.3441], ["H", 0.6667, 0.6667, 0.3441], ["H", 0.8333, 0.0, 0.3441], ["H", 0.6667, 0.1667, 0.3441], ["H", 0.8333, 0.5, 0.3441], ["H", 0.0, 0.8333, 0.3441], ["H", 0.0, 0.3333, 0.3441], ["Si", 0.9959, 0.4953, 1.0], ["Si", 0.1663, 0.8284, 0.0013], ["Si", 0.0025, 0.9942, 0.9985], ["Si", 0.1716, 0.3368, 0.9967], ["Si", 0.3346, 0.6661, 0.0002], ["Si", 0.3289, 0.1601, 0.0009], ["Si", 0.4978, 0.4989, 0.005], ["Si", 0.6761, 0.8438, 0.9959], ["Si", 0.5007, 0.0048, 0.9995], ["Si", 0.6645, 0.3329, 0.0009], ["Si", 0.8287, 0.6634, 0.0002], ["Si", 0.8334, 0.1679, 0.9979], ["C", 0.1641, 0.6621, 0.0136], ["C", 0.332, 0.9968, 0.0146], ["C", 0.1657, 0.1652, 0.0122], ["C", 0.332, 0.4999, 0.0152], ["C", 0.5051, 0.8382, 0.0113], ["C", 0.4969, 0.3273, 0.0148], ["C", 0.6671, 0.672, 0.0139], ["C", 0.8387, 0.0038, 0.0121], ["C", 0.668, 0.1682, 0.0137], ["C", 0.831, 0.4984, 0.0137], ["C", 0.9984, 0.828, 0.0142], ["C", 0.0009, 0.3321, 0.0124], ["Si", 0.1657, 0.6654, 0.0555], ["Si", 0.3332, 0.9995, 0.0559], ["Si", 0.166, 0.1665, 0.0547], ["Si", 0.3322, 0.4998, 0.0559], ["Si", 0.5021, 0.8345, 0.0544], ["Si", 0.4992, 0.3312, 0.0563], ["Si", 0.6673, 0.6696, 0.0555], ["Si", 0.8344, 0.0009, 0.0545], ["Si", 0.6673, 0.167, 0.0554], ["Si", 0.833, 0.4998, 0.0556], ["Si", 0.9994, 0.8323, 0.0556], ["Si", 0.0003, 0.3327, 0.0546], ["C", 0.1667, 0.5, 0.0692], ["C", 0.3333, 0.8333, 0.0692], ["C", 0.1667, 1.0, 0.0692], ["C", 0.3333, 0.3333, 0.0692], ["C", 0.5, 0.6667, 0.0692], ["C", 0.5, 0.1667, 0.0692], ["C", 0.6667, 0.5, 0.0692], ["C", 0.8333, 0.8333, 0.0692], ["C", 0.6667, 1.0, 0.0692], ["C", 0.8333, 0.3333, 0.0692], ["C", 0.0, 0.6667, 0.0692], ["C", 0.0, 0.1667, 0.0692], ["Si", 0.1667, 0.5, 0.1108], ["Si", 0.3333, 0.8333, 0.1108], ["Si", 0.1667, 1.0, 0.1108], ["Si", 0.3333, 0.3333, 0.1108], ["Si", 0.5, 0.6667, 0.1108], ["Si", 0.5, 0.1667, 0.1108], ["Si", 0.6667, 0.5, 0.1108], ["Si", 0.8333, 0.8333, 0.1108], ["Si", 0.6667, 1.0, 0.1108], ["Si", 0.8333, 0.3333, 0.1108], ["Si", 0.0, 0.6667, 0.1108], ["Si", 0.0, 0.1667, 0.1108], ["C", 0.1667, 0.6667, 0.1247], ["C", 0.3333, 0.0, 0.1247], ["C", 0.1667, 0.1667, 0.1247], ["C", 0.3333, 0.5, 0.1247], ["C", 0.5, 0.8333, 0.1247], ["C", 0.5, 0.3333, 0.1247], ["C", 0.6667, 0.6667, 0.1247], ["C", 0.8333, 0.0, 0.1247], ["C", 0.6667, 0.1667, 0.1247], ["C", 0.8333, 0.5, 0.1247], ["C", 0.0, 0.8333, 0.1247], ["C", 0.0, 0.3333, 0.1247], ["Si", 0.1667, 0.6667, 0.1663], ["Si", 0.3333, 0.0, 0.1663], ["Si", 0.1667, 0.1667, 0.1663], ["Si", 0.3333, 0.5, 0.1663], ["Si", 0.5, 0.8333, 0.1663], ["Si", 0.5, 0.3333, 0.1663], ["Si", 0.6667, 0.6667, 0.1663], ["Si", 0.8333, 0.0, 0.1663], ["Si", 0.6667, 0.1667, 0.1663], ["Si", 0.8333, 0.5, 0.1663], ["Si", 0.0, 0.8333, 0.1663], ["Si", 0.0, 0.3333, 0.1663], ["C", 1.0, 0.5, 0.18], ["C", 0.1667, 0.8333, 0.18], ["C", 0.0, 0.0, 0.18], ["C", 0.1667, 0.3333, 0.18], ["C", 0.3333, 0.6667, 0.18], ["C", 0.3333, 0.1667, 0.18], ["C", 0.5, 0.5, 0.18], ["C", 0.6667, 0.8333, 0.18], ["C", 0.5, 1.0, 0.18], ["C", 0.6667, 0.3333, 0.18], ["C", 0.8333, 0.6667, 0.18], ["C", 0.8333, 0.1667, 0.18], ["Si", 1.0, 0.5, 0.2217], ["Si", 0.1667, 0.8333, 0.2217], ["Si", 0.0, 0.0, 0.2217], ["Si", 0.1667, 0.3333, 0.2217], ["Si", 0.3333, 0.6667, 0.2217], ["Si", 0.3333, 0.1667, 0.2217], ["Si", 0.5, 0.5, 0.2217], ["Si", 0.6667, 0.8333, 0.2217], ["Si", 0.5, 1.0, 0.2217], ["Si", 0.6667, 0.3333, 0.2217], ["Si", 0.8333, 0.6667, 0.2217], ["Si", 0.8333, 0.1667, 0.2217], ["C", 0.1667, 0.6667, 0.2355], ["C", 0.3333, 0.0, 0.2355], ["C", 0.1667, 0.1667, 0.2355], ["C", 0.3333, 0.5, 0.2355], ["C", 0.5, 0.8333, 0.2355], ["C", 0.5, 0.3333, 0.2355], ["C", 0.6667, 0.6667, 0.2355], ["C", 0.8333, 0.0, 0.2355], ["C", 0.6667, 0.1667, 0.2355], ["C", 0.8333, 0.5, 0.2355], ["C", 0.0, 0.8333, 0.2355], ["C", 0.0, 0.3333, 0.2355], ["H", 0.1667, 0.6667, 0.2591], ["H", 0.3333, 0.0, 0.2591], ["H", 0.1667, 0.1667, 0.2591], ["H", 0.3333, 0.5, 0.2591], ["H", 0.5, 0.8333, 0.2591], ["H", 0.5, 0.3333, 0.2591], ["H", 0.6667, 0.6667, 0.2591], ["H", 0.8333, 0.0, 0.2591], ["H", 0.6667, 0.1667, 0.2591], ["H", 0.8333, 0.5, 0.2591], ["H", 0.0, 0.8333, 0.2591], ["H", 0.0, 0.3333, 0.2591], ["Si", 0.6392, 0.5044, 0.9494], ["Si", 0.2376, 0.1112, 0.761], ["N", 0.6731, 0.0131, 0.9045], ["O", 0.2322, 0.316, 0.6972], ["O", 0.3486, 0.7184, 0.7458], ["O", 0.8102, 0.1972, 0.6399], ["Mg", 0.9316, 0.6288, 0.8182], ["O", 0.5837, 0.6539, 0.7871], ["N", 0.8268, 0.4446, 0.7881], ["O", 0.4987, 0.4814, 0.9696], ["Mg", 0.2687, 0.3242, 0.8527], ["N", 0.562, 0.974, 0.8476], ["N", 0.9892, 0.7993, 0.6899], ["O", 0.8521, 0.6938, 0.6394], ["O", 0.047, 0.6336, 0.9041], ["O", 0.1776, 0.8323, 0.9644], ["N", 0.3243, 0.681, 0.6392], ["Si", 0.934, 0.372, 0.7816], ["Si", 0.3864, 0.8501, 0.8395], ["Mg", 0.2156, 0.3719, 0.7913], ["N", 0.1076, 0.4851, 0.7906], ["N", 0.4858, 0.1826, 0.9105], ["O", 0.1573, 0.323, 0.6395], ["Si", 0.3546, 0.7378, 0.7105], ["Si", 0.1615, 0.9625, 0.9459], ["O", 0.4561, 0.9073, 0.7011], ["N", 0.8348, 0.1878, 0.8005], ["Mg", 0.5186, 0.7945, 0.7763], ["O", 0.0877, 0.9681, 0.7499], ["Mg", 0.6465, 0.6373, 0.8859], ["O", 0.6591, 0.1952, 0.6901], ["Mg", 0.1811, 0.6609, 0.9377], ["O", 0.9032, 0.5265, 0.6962], ["N", 0.1636, 0.9445, 0.9108], ["Mg", 0.5161, 0.8407, 0.6633], ["Si", 0.0405, 0.6824, 0.7049], ["O", 0.1996, 0.2567, 0.754], ["N", 0.4288, 0.6477, 0.6915], ["O", 0.5673, 0.5271, 0.9211], ["O", 0.3239, 0.131, 0.9628], ["Mg", 0.4989, 0.0921, 0.7234], ["O", 0.6928, 0.8175, 0.8635], ["Si", 0.8431, 0.8179, 0.9457], ["N", 0.6438, 0.3315, 0.6406], ["O", 0.326, 0.6594, 0.9652], ["O", 0.982, 0.8018, 0.848], ["Si", 0.5008, 0.3555, 0.6511], ["N", 0.1885, 0.6798, 0.6907], ["Mg", 0.8036, 0.3485, 0.7166], ["Mg", 0.3209, 0.0841, 0.8838], ["Mg", 0.7766, 0.5917, 0.6806], ["N", 0.6905, 0.5621, 0.8319], ["O", 0.3782, 0.8116, 0.8041], ["Mg", 0.0095, 0.9848, 0.8926], ["O", 0.0885, 0.2664, 0.8248], ["N", 0.0102, 0.9557, 0.9614], ["Si", 0.7814, 0.0346, 0.9337], ["N", 0.8519, 0.3444, 0.9092], ["Mg", 0.8066, 0.7965, 0.8332], ["O", 0.9262, 0.9834, 0.8136], ["Mg", 0.1136, 0.7962, 0.8774], ["Mg", 0.3667, 0.5185, 0.9422], ["Si", 0.1767, 0.6799, 0.653], ["Mg", 0.2913, 0.4922, 0.663], ["Si", 0.7286, 0.4472, 0.8513], ["O", 0.3802, 0.4283, 0.8167], ["N", 0.8912, 0.2731, 0.7472], ["Mg", 0.6297, 0.1473, 0.8191], ["O", 0.3054, 0.6148, 0.9126], ["Si", 0.491, 0.1639, 0.9452], ["O", 0.9718, 0.4803, 0.9629], ["Mg", 0.0832, 0.159, 0.6694], ["Si", 0.9258, 0.1279, 0.823], ["Si", 0.6678, 0.3486, 0.7697], ["Si", 0.3058, 0.5676, 0.8796], ["Mg", 0.1347, 0.9835, 0.8275], ["O", 0.1492, 0.4148, 0.873], ["N", 0.6578, 0.3405, 0.9598], ["O", 0.5315, 0.0307, 0.6402], ["N", 0.8137, 0.1765, 0.9596], ["Si", 0.0096, 0.8328, 0.6542], ["O", 0.7508, 0.5096, 0.8862], ["O", 0.3007, 0.6826, 0.8553], ["O", 0.6921, 0.6787, 0.7078], ["N", 0.7224, 0.875, 0.9575], ["Si", 0.6643, 0.1882, 0.6551], ["O", 0.02, 0.9851, 0.6401], ["Mg", 0.6392, 0.1772, 0.8887], ["O", 0.5573, 0.4013, 0.7831], ["O", 0.1945, 0.3545, 0.9621], ["Si", 0.5225, 0.5731, 0.7026], ["O", 0.4239, 0.5209, 0.8727], ["O", 0.1815, 0.1215, 0.8632], ["O", 0.0766, 0.7156, 0.74], ["O", 0.4866, 0.4881, 0.6356], ["O", 0.9491, 0.065, 0.7007], ["O", 0.5356, 0.4357, 0.6834], ["O", 0.8511, 0.7475, 0.7545], ["O", 0.8413, 0.8025, 0.9108], ["Si", 0.7456, 0.1244, 0.7662], ["Si", 0.3237, 0.3052, 0.7253], ["Mg", 0.9721, 0.2532, 0.892], ["O", 0.9421, 0.0958, 0.9176], ["Mg", 0.0799, 0.4579, 0.8359], ["N", 0.3551, 0.1684, 0.7315], ["O", 0.3533, 0.2053, 0.6407], ["O", 0.6841, 0.4126, 0.7364], ["O", 0.4511, 0.4743, 0.7324], ["N", 0.1515, 0.82, 0.6396], ["Mg", 0.8767, 0.8759, 0.7179], ["Mg", 0.0219, 0.214, 0.7287], ["Mg", 0.2071, 0.695, 0.7776], ["O", 0.2615, 0.1041, 0.7946], ["Si", 0.6839, 0.9618, 0.8701], ["O", 0.6644, 0.8397, 0.6399], ["N", 0.6051, 0.1633, 0.7679], ["O", 0.6217, 0.2742, 0.8493], ["N", 0.7999, 0.6509, 0.9619], ["N", 0.9129, 0.4848, 0.8518], ["Mg", 0.661, 0.5806, 0.7528], ["O", 0.0752, 0.7805, 0.7923], ["O", 0.6883, 0.9595, 0.7577], ["Si", 0.0152, 0.8003, 0.7615], ["O", 0.5019, 0.036, 0.9637], ["Si", 0.8327, 0.3362, 0.946], ["Si", 0.5487, 0.5127, 0.8079], ["Si", 0.9046, 0.5015, 0.89], ["O", 0.855, 0.1076, 0.8573], ["O", 0.2842, 0.9184, 0.8504], ["O", 0.031, 0.5317, 0.6393]]}, "structure_after_r2scan": {"lattice_angstrom": [[9.228, 5.328, 0.0], [-9.228, 5.328, 0.0], [0.0, 0.0, 45.435]], "sites_fractional": [["Si", 0.0055, 0.5054, 0.6034], ["Si", 0.1669, 0.8328, 0.6021], ["Si", 0.0023, 0.9986, 0.6033], ["Si", 0.1632, 0.3317, 0.604], ["Si", 0.3337, 0.671, 0.6024], ["Si", 0.3354, 0.1721, 0.6037], ["Si", 0.4979, 0.503, 0.5999], ["Si", 0.6671, 0.8359, 0.6053], ["Si", 0.5046, 0.0043, 0.6033], ["Si", 0.6655, 0.3362, 0.602], ["Si", 0.8337, 0.6697, 0.6027], ["Si", 0.8314, 0.1731, 0.6041], ["C", 0.1676, 0.6693, 0.5876], ["C", 0.3355, 0.004, 0.591], ["C", 0.167, 0.1666, 0.5901], ["C", 0.33, 0.5005, 0.589], ["C", 0.5025, 0.8376, 0.5894], ["C", 0.4997, 0.3356, 0.588], ["C", 0.6677, 0.6697, 0.5894], ["C", 0.8364, 0.0048, 0.5916], ["C", 0.6667, 0.1701, 0.5885], ["C", 0.835, 0.5026, 0.5903], ["C", 0.0001, 0.8344, 0.5886], ["C", 0.9993, 0.3355, 0.59], ["Si", 0.1667, 0.6669, 0.5471], ["Si", 0.334, 0.0007, 0.5482], ["Si", 0.1667, 0.1665, 0.548], ["Si", 0.3319, 0.4999, 0.5476], ["Si", 0.5006, 0.8343, 0.548], ["Si", 0.4997, 0.333, 0.547], ["Si", 0.6672, 0.6678, 0.5478], ["Si", 0.8339, 0.0011, 0.5487], ["Si", 0.6667, 0.167, 0.5474], ["Si", 0.8339, 0.5005, 0.548], ["Si", 0.9998, 0.8333, 0.5474], ["Si", 0.9999, 0.3337, 0.5481], ["C", 0.1667, 0.5, 0.534], ["C", 0.3333, 0.8333, 0.534], ["C", 0.1667, 1.0, 0.534], ["C", 0.3333, 0.3333, 0.534], ["C", 0.5, 0.6667, 0.534], ["C", 0.5, 0.1667, 0.534], ["C", 0.6667, 0.5, 0.534], ["C", 0.8333, 0.8333, 0.534], ["C", 0.6667, 1.0, 0.534], ["C", 0.8333, 0.3333, 0.534], ["C", 0.0, 0.6667, 0.534], ["C", 0.0, 0.1667, 0.534], ["Si", 0.1667, 0.5, 0.4923], ["Si", 0.3333, 0.8333, 0.4923], ["Si", 0.1667, 1.0, 0.4923], ["Si", 0.3333, 0.3333, 0.4923], ["Si", 0.5, 0.6667, 0.4923], ["Si", 0.5, 0.1667, 0.4923], ["Si", 0.6667, 0.5, 0.4923], ["Si", 0.8333, 0.8333, 0.4923], ["Si", 0.6667, 1.0, 0.4923], ["Si", 0.8333, 0.3333, 0.4923], ["Si", 0.0, 0.6667, 0.4923], ["Si", 0.0, 0.1667, 0.4923], ["C", 0.1667, 0.6667, 0.4784], ["C", 0.3333, 0.0, 0.4784], ["C", 0.1667, 0.1667, 0.4784], ["C", 0.3333, 0.5, 0.4784], ["C", 0.5, 0.8333, 0.4784], ["C", 0.5, 0.3333, 0.4784], ["C", 0.6667, 0.6667, 0.4784], ["C", 0.8333, 0.0, 0.4784], ["C", 0.6667, 0.1667, 0.4784], ["C", 0.8333, 0.5, 0.4784], ["C", 0.0, 0.8333, 0.4784], ["C", 0.0, 0.3333, 0.4784], ["Si", 0.1667, 0.6667, 0.4369], ["Si", 0.3333, 0.0, 0.4369], ["Si", 0.1667, 0.1667, 0.4369], ["Si", 0.3333, 0.5, 0.4369], ["Si", 0.5, 0.8333, 0.4369], ["Si", 0.5, 0.3333, 0.4369], ["Si", 0.6667, 0.6667, 0.4369], ["Si", 0.8333, 0.0, 0.4369], ["Si", 0.6667, 0.1667, 0.4369], ["Si", 0.8333, 0.5, 0.4369], ["Si", 0.0, 0.8333, 0.4369], ["Si", 0.0, 0.3333, 0.4369], ["C", 1.0, 0.5, 0.4232], ["C", 0.1667, 0.8333, 0.4232], ["C", 0.0, 0.0, 0.4232], ["C", 0.1667, 0.3333, 0.4232], ["C", 0.3333, 0.6667, 0.4232], ["C", 0.3333, 0.1667, 0.4232], ["C", 0.5, 0.5, 0.4232], ["C", 0.6667, 0.8333, 0.4232], ["C", 0.5, 1.0, 0.4232], ["C", 0.6667, 0.3333, 0.4232], ["C", 0.8333, 0.6667, 0.4232], ["C", 0.8333, 0.1667, 0.4232], ["Si", 1.0, 0.5, 0.3815], ["Si", 0.1667, 0.8333, 0.3815], ["Si", 0.0, 0.0, 0.3815], ["Si", 0.1667, 0.3333, 0.3815], ["Si", 0.3333, 0.6667, 0.3815], ["Si", 0.3333, 0.1667, 0.3815], ["Si", 0.5, 0.5, 0.3815], ["Si", 0.6667, 0.8333, 0.3815], ["Si", 0.5, 1.0, 0.3815], ["Si", 0.6667, 0.3333, 0.3815], ["Si", 0.8333, 0.6667, 0.3815], ["Si", 0.8333, 0.1667, 0.3815], ["C", 0.1667, 0.6667, 0.3676], ["C", 0.3333, 0.0, 0.3676], ["C", 0.1667, 0.1667, 0.3676], ["C", 0.3333, 0.5, 0.3676], ["C", 0.5, 0.8333, 0.3676], ["C", 0.5, 0.3333, 0.3676], ["C", 0.6667, 0.6667, 0.3676], ["C", 0.8333, 0.0, 0.3676], ["C", 0.6667, 0.1667, 0.3676], ["C", 0.8333, 0.5, 0.3676], ["C", 0.0, 0.8333, 0.3676], ["C", 0.0, 0.3333, 0.3676], ["H", 0.1667, 0.6667, 0.3441], ["H", 0.3333, 0.0, 0.3441], ["H", 0.1667, 0.1667, 0.3441], ["H", 0.3333, 0.5, 0.3441], ["H", 0.5, 0.8333, 0.3441], ["H", 0.5, 0.3333, 0.3441], ["H", 0.6667, 0.6667, 0.3441], ["H", 0.8333, 0.0, 0.3441], ["H", 0.6667, 0.1667, 0.3441], ["H", 0.8333, 0.5, 0.3441], ["H", 0.0, 0.8333, 0.3441], ["H", 0.0, 0.3333, 0.3441], ["Si", 0.9947, 0.4925, 0.0001], ["Si", 0.1657, 0.8265, 0.0016], ["Si", 0.0018, 0.992, 0.9986], ["Si", 0.1707, 0.3345, 0.997], ["Si", 0.3334, 0.664, 0.0001], ["Si", 0.3282, 0.1586, 0.001], ["Si", 0.4973, 0.4975, 0.0049], ["Si", 0.6748, 0.8404, 0.9961], ["Si", 0.4991, 0.0024, 0.9998], ["Si", 0.6635, 0.3308, 0.0011], ["Si", 0.8279, 0.6607, 0.0005], ["Si", 0.8319, 0.1647, 0.9982], ["C", 0.1631, 0.6601, 0.0136], ["C", 0.331, 0.9953, 0.0148], ["C", 0.1649, 0.1633, 0.0124], ["C", 0.3318, 0.4985, 0.0152], ["C", 0.5036, 0.8359, 0.0115], ["C", 0.4962, 0.3259, 0.0149], ["C", 0.6664, 0.6697, 0.0142], ["C", 0.8376, 0.0012, 0.0124], ["C", 0.6668, 0.1661, 0.0139], ["C", 0.8304, 0.4963, 0.014], ["C", 0.9978, 0.8261, 0.0144], ["C", 1.0, 0.3297, 0.0126], ["Si", 0.1654, 0.6649, 0.0553], ["Si", 0.3329, 0.9992, 0.0558], ["Si", 0.1658, 0.1661, 0.0546], ["Si", 0.3322, 0.4997, 0.0558], ["Si", 0.5017, 0.8341, 0.0543], ["Si", 0.4989, 0.3308, 0.0561], ["Si", 0.6671, 0.6692, 0.0554], ["Si", 0.8344, 0.0006, 0.0545], ["Si", 0.667, 0.1668, 0.0553], ["Si", 0.8329, 0.4994, 0.0556], ["Si", 0.9992, 0.8317, 0.0555], ["Si", 0.0002, 0.3323, 0.0545], ["C", 0.1667, 0.5, 0.0692], ["C", 0.3333, 0.8333, 0.0692], ["C", 0.1667, 1.0, 0.0692], ["C", 0.3333, 0.3333, 0.0692], ["C", 0.5, 0.6667, 0.0692], ["C", 0.5, 0.1667, 0.0692], ["C", 0.6667, 0.5, 0.0692], ["C", 0.8333, 0.8333, 0.0692], ["C", 0.6667, 1.0, 0.0692], ["C", 0.8333, 0.3333, 0.0692], ["C", 0.0, 0.6667, 0.0692], ["C", 0.0, 0.1667, 0.0692], ["Si", 0.1667, 0.5, 0.1108], ["Si", 0.3333, 0.8333, 0.1108], ["Si", 0.1667, 1.0, 0.1108], ["Si", 0.3333, 0.3333, 0.1108], ["Si", 0.5, 0.6667, 0.1108], ["Si", 0.5, 0.1667, 0.1108], ["Si", 0.6667, 0.5, 0.1108], ["Si", 0.8333, 0.8333, 0.1108], ["Si", 0.6667, 1.0, 0.1108], ["Si", 0.8333, 0.3333, 0.1108], ["Si", 0.0, 0.6667, 0.1108], ["Si", 0.0, 0.1667, 0.1108], ["C", 0.1667, 0.6667, 0.1247], ["C", 0.3333, 0.0, 0.1247], ["C", 0.1667, 0.1667, 0.1247], ["C", 0.3333, 0.5, 0.1247], ["C", 0.5, 0.8333, 0.1247], ["C", 0.5, 0.3333, 0.1247], ["C", 0.6667, 0.6667, 0.1247], ["C", 0.8333, 0.0, 0.1247], ["C", 0.6667, 0.1667, 0.1247], ["C", 0.8333, 0.5, 0.1247], ["C", 0.0, 0.8333, 0.1247], ["C", 0.0, 0.3333, 0.1247], ["Si", 0.1667, 0.6667, 0.1663], ["Si", 0.3333, 0.0, 0.1663], ["Si", 0.1667, 0.1667, 0.1663], ["Si", 0.3333, 0.5, 0.1663], ["Si", 0.5, 0.8333, 0.1663], ["Si", 0.5, 0.3333, 0.1663], ["Si", 0.6667, 0.6667, 0.1663], ["Si", 0.8333, 0.0, 0.1663], ["Si", 0.6667, 0.1667, 0.1663], ["Si", 0.8333, 0.5, 0.1663], ["Si", 0.0, 0.8333, 0.1663], ["Si", 0.0, 0.3333, 0.1663], ["C", 1.0, 0.5, 0.18], ["C", 0.1667, 0.8333, 0.18], ["C", 0.0, 0.0, 0.18], ["C", 0.1667, 0.3333, 0.18], ["C", 0.3333, 0.6667, 0.18], ["C", 0.3333, 0.1667, 0.18], ["C", 0.5, 0.5, 0.18], ["C", 0.6667, 0.8333, 0.18], ["C", 0.5, 1.0, 0.18], ["C", 0.6667, 0.3333, 0.18], ["C", 0.8333, 0.6667, 0.18], ["C", 0.8333, 0.1667, 0.18], ["Si", 1.0, 0.5, 0.2217], ["Si", 0.1667, 0.8333, 0.2217], ["Si", 0.0, 0.0, 0.2217], ["Si", 0.1667, 0.3333, 0.2217], ["Si", 0.3333, 0.6667, 0.2217], ["Si", 0.3333, 0.1667, 0.2217], ["Si", 0.5, 0.5, 0.2217], ["Si", 0.6667, 0.8333, 0.2217], ["Si", 0.5, 1.0, 0.2217], ["Si", 0.6667, 0.3333, 0.2217], ["Si", 0.8333, 0.6667, 0.2217], ["Si", 0.8333, 0.1667, 0.2217], ["C", 0.1667, 0.6667, 0.2355], ["C", 0.3333, 0.0, 0.2355], ["C", 0.1667, 0.1667, 0.2355], ["C", 0.3333, 0.5, 0.2355], ["C", 0.5, 0.8333, 0.2355], ["C", 0.5, 0.3333, 0.2355], ["C", 0.6667, 0.6667, 0.2355], ["C", 0.8333, 0.0, 0.2355], ["C", 0.6667, 0.1667, 0.2355], ["C", 0.8333, 0.5, 0.2355], ["C", 0.0, 0.8333, 0.2355], ["C", 0.0, 0.3333, 0.2355], ["H", 0.1667, 0.6667, 0.2591], ["H", 0.3333, 0.0, 0.2591], ["H", 0.1667, 0.1667, 0.2591], ["H", 0.3333, 0.5, 0.2591], ["H", 0.5, 0.8333, 0.2591], ["H", 0.5, 0.3333, 0.2591], ["H", 0.6667, 0.6667, 0.2591], ["H", 0.8333, 0.0, 0.2591], ["H", 0.6667, 0.1667, 0.2591], ["H", 0.8333, 0.5, 0.2591], ["H", 0.0, 0.8333, 0.2591], ["H", 0.0, 0.3333, 0.2591], ["Si", 0.6392, 0.5005, 0.9494], ["Si", 0.236, 0.1002, 0.7608], ["N", 0.6698, 0.0029, 0.9048], ["O", 0.2397, 0.3093, 0.6958], ["O", 0.3464, 0.7059, 0.7458], ["O", 0.8103, 0.1926, 0.6399], ["Mg", 0.9276, 0.6155, 0.8179], ["O", 0.5804, 0.641, 0.7876], ["N", 0.8216, 0.4301, 0.7886], ["O", 0.4993, 0.4805, 0.9696], ["Mg", 0.2642, 0.3111, 0.8529], ["N", 0.5582, 0.9607, 0.8477], ["N", 0.9874, 0.7882, 0.6902], ["O", 0.851, 0.6892, 0.6395], ["O", 0.0434, 0.6244, 0.9043], ["O", 0.1778, 0.8297, 0.9649], ["N", 0.3239, 0.6753, 0.6395], ["Si", 0.9297, 0.3586, 0.782], ["Si", 0.3831, 0.8378, 0.8394], ["Mg", 0.2124, 0.3579, 0.7916], ["N", 0.1037, 0.4709, 0.7908], ["N", 0.4835, 0.1748, 0.9107], ["O", 0.1547, 0.3177, 0.6397], ["Si", 0.3537, 0.7276, 0.7108], ["Si", 0.16, 0.9572, 0.946], ["O", 0.4532, 0.8971, 0.7014], ["N", 0.8306, 0.1748, 0.801], ["Mg", 0.516, 0.7818, 0.7767], ["O", 0.0858, 0.9558, 0.7501], ["Mg", 0.643, 0.6248, 0.8852], ["O", 0.6582, 0.1851, 0.69], ["Mg", 0.1865, 0.6647, 0.9367], ["O", 0.9009, 0.5157, 0.6967], ["N", 0.1624, 0.9343, 0.9111], ["Mg", 0.5141, 0.8328, 0.6636], ["Si", 0.0392, 0.6713, 0.705], ["O", 0.1968, 0.2452, 0.7534], ["N", 0.4295, 0.6396, 0.6918], ["O", 0.5675, 0.5224, 0.9211], ["O", 0.3233, 0.129, 0.9629], ["Mg", 0.4963, 0.081, 0.724], ["O", 0.6909, 0.8071, 0.8638], ["Si", 0.8425, 0.813, 0.9459], ["N", 0.6424, 0.3244, 0.6407], ["O", 0.3241, 0.6555, 0.9651], ["O", 0.9774, 0.7877, 0.8473], ["Si", 0.5014, 0.3503, 0.6514], ["N", 0.1866, 0.6678, 0.6908], ["Mg", 0.8008, 0.3371, 0.717], ["Mg", 0.3199, 0.0714, 0.8835], ["Mg", 0.7755, 0.5836, 0.6815], ["N", 0.6853, 0.5489, 0.8325], ["O", 0.3749, 0.7997, 0.8041], ["Mg", 0.0094, 0.9796, 0.8933], ["O", 0.0852, 0.254, 0.8254], ["N", 0.01, 0.9516, 0.9616], ["Si", 0.7792, 0.0283, 0.934], ["N", 0.8496, 0.3357, 0.9096], ["Mg", 0.8023, 0.7842, 0.833], ["O", 0.9234, 0.972, 0.814], ["Mg", 0.1071, 0.7855, 0.8772], ["Mg", 0.3644, 0.5132, 0.9421], ["Si", 0.1758, 0.6731, 0.653], ["Mg", 0.2899, 0.4844, 0.6635], ["Si", 0.7259, 0.435, 0.8514], ["O", 0.3763, 0.4151, 0.8172], ["N", 0.8852, 0.2588, 0.7477], ["Mg", 0.6252, 0.1344, 0.8192], ["O", 0.3049, 0.6089, 0.9122], ["Si", 0.4891, 0.1601, 0.9454], ["O", 0.9673, 0.4739, 0.9633], ["Mg", 0.0845, 0.153, 0.6698], ["Si", 0.9223, 0.1162, 0.8234], ["Si", 0.6627, 0.3341, 0.7702], ["Si", 0.3029, 0.5568, 0.8795], ["Mg", 0.1307, 0.9719, 0.8274], ["O", 0.146, 0.4042, 0.8735], ["N", 0.6555, 0.3365, 0.9601], ["O", 0.5311, 0.0252, 0.6402], ["N", 0.8109, 0.1706, 0.96], ["Si", 0.0083, 0.8255, 0.6546], ["O", 0.7489, 0.4992, 0.8863], ["O", 0.2968, 0.6695, 0.8549], ["O", 0.6903, 0.669, 0.7092], ["N", 0.723, 0.8708, 0.958], ["Si", 0.6638, 0.1822, 0.6551], ["O", 0.02, 0.9793, 0.6405], ["Mg", 0.6371, 0.1681, 0.8892], ["O", 0.5532, 0.3884, 0.7834], ["O", 0.1937, 0.3502, 0.9624], ["Si", 0.5214, 0.5637, 0.7032], ["O", 0.4202, 0.5085, 0.8731], ["O", 0.178, 0.1082, 0.8635], ["O", 0.0758, 0.7049, 0.74], ["O", 0.488, 0.4835, 0.636], ["O", 0.9522, 0.0534, 0.7011], ["O", 0.5395, 0.4302, 0.6836], ["O", 0.8501, 0.7348, 0.7556], ["O", 0.842, 0.7974, 0.9111], ["Si", 0.7405, 0.1108, 0.7667], ["Si", 0.3221, 0.2942, 0.725], ["Mg", 0.9678, 0.244, 0.8919], ["O", 0.9406, 0.0903, 0.9182], ["Mg", 0.0783, 0.4481, 0.8361], ["N", 0.353, 0.1574, 0.7315], ["O", 0.3531, 0.2017, 0.6408], ["O", 0.6799, 0.3987, 0.7368], ["O", 0.4487, 0.463, 0.7327], ["N", 0.1499, 0.8133, 0.64], ["Mg", 0.8764, 0.8651, 0.7188], ["Mg", 0.0116, 0.1916, 0.7308], ["Mg", 0.2048, 0.6808, 0.7777], ["O", 0.2581, 0.0948, 0.7946], ["Si", 0.6806, 0.9508, 0.8702], ["O", 0.6634, 0.8345, 0.6401], ["N", 0.5996, 0.1486, 0.7685], ["O", 0.6193, 0.2618, 0.8498], ["N", 0.7984, 0.6469, 0.9624], ["N", 0.9103, 0.4733, 0.8521], ["Mg", 0.6597, 0.5678, 0.7535], ["O", 0.0755, 0.7681, 0.7925], ["O", 0.6865, 0.9465, 0.7582], ["Si", 0.015, 0.7884, 0.7618], ["O", 0.4998, 0.0334, 0.9642], ["Si", 0.8309, 0.3299, 0.9463], ["Si", 0.5447, 0.4992, 0.8082], ["Si", 0.9024, 0.4915, 0.89], ["O", 0.8515, 0.0958, 0.8577], ["O", 0.2811, 0.9055, 0.8507], ["O", 0.03, 0.5257, 0.6392]]}, "definitions": "The barrier for holes is the channel's valence edge less the insulator's, and that for electrons is the insulator's conduction edge less the channel's. By our own rule, the glass's valence edge passes over one filled level for every 20 anions, which in oxides usually puts it 0.2 to 0.7 eV under the highest, and with nitrogen can put it further. Its conduction edge passes over up to as many empty levels that are spread over fewer than ten atoms.", "run_times": ["r²SCAN and HSE06 on the channel's crystal (8 atoms): 8 s on 16 vCPUs (Intel Xeon).", "melt, quench and vibrations of the glass with PET-MAD, 6 runs (129 atoms): 1,989 to 4,084 s each on 4 vCPUs (AMD EPYC).", "r²SCAN relaxation of the glass in the DFT code, 6 runs (129 atoms): 101 to 520 s each on 16 vCPUs (AMD EPYC, Intel Xeon).", "levels of the glass in the DFT code, once with HSE06 and twice with dielectric-dependent PBE0, 6 runs (129 atoms): 189 to 385 s each on 16 vCPUs (AMD EPYC, Intel Xeon).", "melt and quench of the insulator on the channel with PET-MAD, 10 runs (298 atoms): 1,140 to 3,279 s each on 16 vCPUs (AMD EPYC).", "r²SCAN relaxation of the stack in the DFT code, 10 runs (394 atoms): 217 to 723 s each on 16 vCPUs (AMD EPYC)."]}